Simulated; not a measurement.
{"formula": "C6H8Cl2N2Pd", "space_group": "P2/c", "property": "spin–orbit splittings at the band edges", "method": {"name": "r²SCAN with spin–orbit coupling", "program": "dft", "known_error": "In our tests on 11 semiconductors with no atom heavier than tellurium, r²SCAN's split-off energies were typically 5% under the measured ones (in Carrier and Wei, arXiv:cond-mat/0403409), while its gaps are usually too narrow, and its spin splittings have had only one test against measurement (Sakano et al., arXiv:1205.3005)."}, "notes": ["The bands, and so the gap, were made self-consistent with spin–orbit coupling, with no atom moved.", "The crystal has an inversion, which with time reversal keeps every level twofold, so no band's spins are split.", "Coordinates of k are in the reciprocal axes of the conventional cell."], "caution": "The crystal's structure or ground state is in some doubt; see the notes after the results.", "structure": {"cell": {"a": 6.931, "b": 10.367, "c": 6.566, "beta": 116.03}, "sites": [["N", "4g", 0.215, 0.1457, 0.313], ["H", "4g", 0.1943, 0.4081, 0.8129], ["H", "4g", 0.2763, 0.1376, 0.1965], ["H", "4g", 0.34, 0.1366, 0.4712], ["H", "4g", 0.3947, 0.3833, 0.3791], ["Pd", "2e", 0, 0.0002, 0.25], ["C", "4g", 0.1098, 0.2697, 0.2854], ["C", "4g", 0.1106, 0.5006, 0.2867], ["C", "4g", 0.2221, 0.3851, 0.3231], ["Cl", "4g", 0.2707, 0.1528, 0.8419]], "relaxed_in": "r²SCAN+rVV10", "starting_structure": "a measured one from the Crystallography Open Database"}, "values": {"r²SCAN_gap_without_the_coupling_eV": 1.56, "r²SCAN_gap_with_the_coupling_eV": 1.55, "valence_top_at": "Γ", "conduction_bottom_at": "zone-boundary point k = (0.5, 0, 0)", "valence_spin_splitting_meV": 0, "valence_spin_splitting_coefficient_α_eV_Å": 0, "conduction_spin_splitting_meV": 0, "conduction_spin_splitting_coefficient_α_eV_Å": 0}, "ground_state": {"method": "r²SCAN+rVV10", "program": "dft", "energy_above_hull_meV_per_atom": 206, "magnetic_order": "none"}, "notes_on_the_results": {"notes": ["Without the coupling, neither edge is a threefold level that lies clear of the other bands, so no split-off energy is given.", "The remaining notes are on the crystal's structure and ground state.", "In our tests on crystals of molecules, so narrow a gap in r²SCAN+rVV10 was typically 25 to 40% narrower than HSE06's."]}, "run_times": {"this_property": ["r²SCAN single point (38 atoms, 24 k-points): 14 s on 4 vCPUs (AMD EPYC).", "r²SCAN single point (38 atoms, 96 k-points): 14 s on 16 vCPUs (AMD EPYC).", "r²SCAN single point with band energies, 3 runs (38 atoms, 24 k-points): from 8 s (bands at 11 k-points) to 13 s (bands at 69 k-points) on 16 vCPUs (AMD EPYC), summing to 32 s.", "r²SCAN+SOC single point with band energies (38 atoms, 24 k-points, with a search for the band edges over many further k-points): 38 s on 16 vCPUs (AMD EPYC).", "Together these used 23 vCPU-minutes."]}}